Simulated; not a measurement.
{"material": "A monolayer of SnTe, of SnS's type, at +4% strain along x (with y held)", "series": ["A monolayer of SnTe: the strain along x (with y held) changes"], "method": "Plane-wave PAW DFT in VASP, with static nuclei and a dipole correction, for a free-standing layer. It's relaxed in r²SCAN+rVV10 at 500 eV and 10×10 k-points, and everything is relaxed again in each of r²SCAN, PBEsol and LDA. In PBEsol and LDA, in which some of its forms have small gaps, the energies of its path and forms are instead from single points on those structures, with 20×20 k-points. The strain is from each method's own relaxed lattice (positive is tensile), and is held. No larger cell was tried, so an antipolar or other form could lie lower. HSE06 gives single points on the r²SCAN+rVV10 structures, at 350 eV and 8×8 k-points. Levels are generalised Kohn–Sham ones, on the mesh and the lines of symmetry, or for HSE06 on its mesh and at the main method's edges and valleys. Spin–orbit coupling is left out unless it's named, and starts with spin were tried in r²SCAN+rVV10. The layer's type of structure is assumed, and it may never have been made in that form. The polar form is tested by shaking it and relaxing it again without symmetry, in one cell. A reversal is the same in every cell, on the polar form's lattice. Its path is a climbing-image elastic band without symmetry, by way of the lowest of several forms that lie midway between the polarities. Any other of those that lies under that band's top gets a band too, and the lowest top, to within 1%, is the barrier. It's tested for a lower way beside it, by its curvatures or, if it's a midway form, by a shake. HSE06's barrier is only the highest of its energies at the summits and wells of r²SCAN+rVV10's path, and not its own saddle's. Real layers switch by nuclei and moving walls, so the barrier gives no coercive field or Curie temperature. The FFT grids are set by hand, so that compared runs share them, and VASP warns wherever one is under its accurate size.", "definitions": "The layer has two puckered planes, in a rectangular cell of 4 atoms. Its polar shift is the metals' along x (armchair), against the chalcogens that they face across the layer. The polarisation is the dipole per area, from Berry phases on the straight way from no shift, and the effective charge is a metal's share of that dipole over the shift. The barrier is the top of the path over the polar form, with that form's lattice held.", "known_errors": ["Against measurements, r²SCAN+rVV10's mean absolute error, as a share of their mean, is 0.4% for lattice constants (16 values; 8% in changes between like cases, with 15 of 16 the right way; mark met); 21% for polar displacements in the types of NbOI₂ and CuInP₂S₆ (8 values, mostly too low; 33% in changes between like cases, with 5 of 5 the right way; mark missed); 5% for the metals' pairing in NbOI₂'s type (3 values, mostly too high; 16% in changes between like cases, with 3 of 3 the right way; mark met); and it's right on whether one cell is polar, antipolar or centred for 17 of 17 compounds (mark met). The marks are our own, and were set beforehand. Nearly all those measurements are of bulk crystals, and some at room temperature. They don't include the lattices of SnS, SnSe, GeS or GeSe, on which the methods differ far more.", "Polarisations and barriers weren't checked against measurements. In an early sample of these monolayers, r²SCAN+rVV10's barriers differ from the RPA's by 4.6% (4 cases, mostly above, and 8% at worst). A barrier depends steeply on the lattice. Repeats with other shakes and four times the search found no lower form, and moved the relaxed barriers by up to 0.2 meV a cell in SnS, GeSe and In₂Se₃, and 2.5 meV (0.9%) in CuInP₂S₆.", "In an early sample, Quantum ESPRESSO differs from VASP by 0.1% (2 cases, mostly below, and 0.8% at worst) in the polarisation, and 3.0% (2 cases, and 47% at worst) in the barrier. Each such percentage is the sum of the differences' sizes over the sum of the values'. A later case can differ by more than the sample's worst.", "Band edges and gaps weren't checked against measurements. These methods' gaps, HSE06's included, are usually under a free layer's quasiparticle gap."], "verdict": {"r²SCAN+rVV10": "The polar form is a local minimum.", "r²SCAN": "The polar form is a local minimum.", "PBEsol": "The polar form is a local minimum.", "LDA": "The polar form is a local minimum.", "methods_agree_on_whether_it_has_a_stable_polar_form": "yes"}, "form_relaxed_from_a_polar_start": {"r²SCAN+rVV10": {"lattice_A": [4.789, 4.501], "thickness_A": 2.95, "polar_shift_A": 0.35}, "r²SCAN": {"lattice_A": [4.877, 4.505], "thickness_A": 2.92, "polar_shift_A": 0.41}, "PBEsol": {"lattice_A": [4.652, 4.473], "thickness_A": 3.08, "polar_shift_A": 0.198}, "LDA": {"lattice_A": [4.613, 4.436], "thickness_A": 3.05, "polar_shift_A": 0.194}, "r²SCAN+rVV10_bonds_A": ["Sn: 1 Te at 2.90, 2 Te at 3.04, 2 Te at 3.55"], "tension_along_x_and_y_N_per_m": {"r²SCAN+rVV10": [0.67, 0.62], "r²SCAN": [0.52, 0.55], "PBEsol": [1.22, 0.77], "LDA": [1.33, 0.84]}, "polarisation_pC_per_m": {"r²SCAN+rVV10": 301.0, "r²SCAN": 326.0, "PBEsol": 199.0, "LDA": 205.0, "HSE06": 294.0}, "effective_charge_e": {"r²SCAN+rVV10": 5.8, "r²SCAN": 5.4, "PBEsol": 6.5, "LDA": 6.7, "HSE06": 5.7}, "gap_eV": {"r²SCAN+rVV10": 1.083, "r²SCAN": 1.204, "PBEsol": 0.57, "PBEsol with spin–orbit coupling": 0.449, "LDA": 0.515, "HSE06": 1.275}, "valence_and_conduction_edges_against_the_vacuum_above_eV": {"r²SCAN+rVV10": [-4.407, -3.324], "r²SCAN": [-4.486, -3.282], "PBEsol": [-4.147, -3.578], "PBEsol with spin–orbit coupling": [-4.113, -3.665], "LDA": [-4.264, -3.749], "HSE06": [-4.501, -3.226]}, "their_places": {"r²SCAN+rVV10": ["0.80 of the way from Γ to X", "0.80 of the way from Γ to Y"], "PBEsol with spin–orbit coupling": ["0.80 of the way from Γ to X", "0.83 of the way from Γ to Y"], "HSE06": ["0.80 of the way from Γ to X", "0.83 of the way from Γ to Y"]}}, "other_forms'_energies_on_that_lattice_meV_per_cell": {"with no polar shift": {"r²SCAN+rVV10": 74.13, "r²SCAN": 123.53, "PBEsol": 8.26, "LDA": 8.12, "HSE06": 74.05}, "with the shift turned along y": {"r²SCAN+rVV10": 61.88, "r²SCAN": 103.53, "PBEsol": 8.36, "LDA": 8.21}, "with the cell's two metals shifted opposite ways": {"r²SCAN+rVV10": 67.68, "r²SCAN": 88.11, "PBEsol": "relaxes to no shift", "LDA": "relaxes to no shift"}, "relaxed from a start with the two planes slid opposite ways, and the metals close together between the chalcogens": {"r²SCAN+rVV10": 94.9, "r²SCAN": 75.51, "PBEsol": 184.6, "LDA": 195.47}}, "reversal_with_the_lattice_held": {"barrier_meV_per_cell": {"r²SCAN+rVV10": 61.88, "r²SCAN": 97.71, "PBEsol": 8.26, "LDA": 8.21, "HSE06": 61.52}, "methods_agree_that_the_top_is_above_the_polar_form": "yes", "route": {"r²SCAN+rVV10": "By the form with the shift turned along y, which is its top to within 0.5 meV.", "r²SCAN": "By the form with the cell's two metals shifted opposite ways, with a top on each side of that.", "PBEsol": "By the form with no polar shift, which is its top to within 0.5 meV.", "LDA": "By the form with the shift turned along y, which is its top to within 0.5 meV."}, "r²SCAN+rVV10_path": {"note": "The second half is the first one's image.", "distance_over_all_atoms_A": [0.0, 0.08, 0.17, 0.25, 0.34, 0.44], "energy_meV_per_cell": [0.0, 7.7, 26.1, 44.2, 58.1, 61.9], "polar_shift_A": [0.35, 0.29, 0.23, 0.17, 0.09, 0.0], "bonds_at_the_top_A": ["Sn: 1 Te at 2.88, 2 Te at 3.13, 2 Te at 3.45"], "largest_force_left_at_the_top_eV_per_A": 0.0}}, "r²SCAN+rVV10_structure_relaxed_from_a_polar_start": {"cell_A": [[4.7893, 0.0, 0.0], [0.0, 4.5005, 0.0], [0.0, 0.0, 18.0]], "fractional_positions": {"Sn": "0.0790 0.0000 0.5779; 0.5790 0.5000 0.4221", "Te": "0.5058 0.5000 0.5819; 0.0058 0.0000 0.4181"}}, "run_times": ["r²SCAN+rVV10 relaxation in VASP (4 atoms): 463 s on 32 vCPUs (AMD EPYC).", "r²SCAN+rVV10 relaxation in VASP, 8 runs (4 atoms): 403 to 862 s each on 16 vCPUs (AMD EPYC, Intel Xeon).", "r²SCAN+rVV10 single point and bands in VASP (4 atoms): 159 s on 32 vCPUs (Intel Xeon).", "r²SCAN+rVV10 elastic band in VASP (4 atoms): 715 s on 32 vCPUs (AMD EPYC).", "r²SCAN+rVV10 Berry phases in VASP (4 atoms): 439 s on 32 vCPUs (AMD EPYC).", "r²SCAN relaxation in VASP, 8 runs (4 atoms): 184 to 823 s each on 16 vCPUs (AMD EPYC, Intel Xeon).", "r²SCAN single point and bands in VASP (4 atoms): 118 s on 32 vCPUs (Intel Xeon).", "r²SCAN elastic band in VASP, 2 runs (4 atoms): 757 to 1,957 s each on 32 vCPUs (AMD EPYC).", "r²SCAN Berry phases in VASP (4 atoms): 419 s on 32 vCPUs (AMD EPYC).", "PBEsol relaxation in VASP, 6 runs (4 atoms): 72 to 456 s each on 8 vCPUs (AMD EPYC, Intel Xeon).", "PBEsol single point and bands in VASP (4 atoms): 90 s on 16 vCPUs (AMD EPYC).", "PBEsol single point and bands with spin–orbit coupling in VASP (4 atoms): 367 s on 32 vCPUs (AMD EPYC).", "PBEsol relaxation in VASP, 2 runs (4 atoms): 230 to 380 s each on 16 vCPUs (AMD EPYC).", "PBEsol elastic band in VASP (4 atoms): 454 s on 32 vCPUs (AMD EPYC).", "PBEsol Berry phases in VASP (4 atoms): 211 s on 16 vCPUs (AMD EPYC).", "PBEsol single points in VASP, 5 runs (4 atoms): 85 to 304 s each on 16 vCPUs (AMD EPYC, Intel Xeon).", "PBEsol single points in VASP, 5 runs (4 atoms): 68 to 344 s each on 32 vCPUs (AMD EPYC, Intel Xeon).", "LDA relaxation in VASP, 6 runs (4 atoms): 121 to 426 s each on 8 vCPUs (AMD EPYC, Intel Xeon).", "LDA single point and bands in VASP (4 atoms): 94 s on 16 vCPUs (AMD EPYC).", "LDA relaxation in VASP, 2 runs (4 atoms): 338 to 415 s each on 16 vCPUs (AMD EPYC).", "LDA elastic band in VASP (4 atoms): 377 s on 32 vCPUs (AMD EPYC).", "LDA Berry phases in VASP (4 atoms): 169 s on 16 vCPUs (AMD EPYC).", "LDA single points in VASP, 5 runs (4 atoms): 84 to 303 s each on 16 vCPUs (AMD EPYC, Intel Xeon).", "LDA single points in VASP, 5 runs (4 atoms): 70 to 117 s each on 32 vCPUs (AMD EPYC, Intel Xeon).", "HSE06 single point in VASP, 3 runs (4 atoms): 765 to 1,432 s each on 32 vCPUs (AMD EPYC, Intel Xeon).", "r²SCAN+rVV10 single points with spin in VASP, 2 runs (4 atoms): 413 to 574 s each on 16 vCPUs (AMD EPYC).", "HSE06 Berry phases in VASP (4 atoms): 1,990 s on 16 vCPUs (AMD EPYC)."]}